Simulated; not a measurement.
{"formula": "CaCd4O5", "space_group": "I4/m", "property": "band gap", "method": {"name": "HSE06, without phonons or spin–orbit coupling, but for the values that name the coupling", "program": "dft", "known_error": "In our tests on 31 oxides and halides of Zn, Cd, Ga, In, Ge, Sn or Sb, HSE06's gap was nearly always narrower than the measured one, by 0.55 eV on average."}, "notes": ["HSE06's band edges were sought on its k-mesh, at points where the ground state's bands lie at or near their edges, and where its own levels pointed to a narrower gap. So a place that symmetry doesn't fix is usually taken from those bands, and is only rough.", "Coordinates of k are in the reciprocal axes of the conventional cell."], "structure": {"cell": {"a": 7.451, "c": 4.736}, "sites": [["Ca", "2a", 0, 0, 0], ["Cd", "8h", 0.1993, 0.4015, 0], ["O", "2b", 0, 0, 0.5], ["O", "8h", 0.1021, 0.6986, 0]], "relaxed_in": "r²SCAN", "starting_structure": "a calculated one, made by putting other elements into a structure from the Materials Project or the Crystallography Open Database and relaxing it with the learned potential PET-OMat"}, "values": {"band_gap_eV": 1.63, "gap_type": "indirect", "valence_top_at": "near k = (0.55, 0.31, 0.44)", "conduction_bottom_at": "Γ", "least_direct_gap_eV": 2.59, "least_direct_gap_at": "near k = (0.08, 0, 0)", "band_gap_with_spin_orbit_eV": 1.62}, "ground_state": {"method": "r²SCAN", "program": "dft", "energy_above_hull_meV_per_atom": 0, "band_gap_eV": 0.85, "magnetic_order": "none"}, "notes_on_the_results": {"notes": ["The gap with spin–orbit coupling is HSE06's, less the 0.01 eV that the coupling takes from the gap in r²SCAN on this structure."]}, "run_times": {"this_property": ["HSE06 single point with band energies (10 atoms, 6×6×6 k-mesh, bands at 4 k-points): 32 s on 16 vCPUs (AMD EPYC).", "r²SCAN+SOC single point with band energies (10 atoms, 108 k-points, with a search for the band edges over many further k-points): 7 s on 16 vCPUs (AMD EPYC).", "Together these used 10 vCPU-minutes.", "Of these, the runs added for a study of the band edges with spin–orbit coupling (methods run: r²SCAN+SOC) used 1.9 vCPU-minutes.", "A calculation may also rest on runs that weren't added for it."]}}